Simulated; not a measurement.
{"formula": "Na2SrZn2S4", "space_group": "C2/m", "property": "orbital make-up of the electronic states", "method": {"name": "r²SCAN, with Löwdin's projections of the states", "program": "our DFT code", "known_error": "In our tests on 61 crystals, our DFT code and VASP agreed within 0.05 eV on a centre and 1 point on a share nine times in ten, but another choice of orbitals often changes a share by 10 to 60% of itself, and typically moves a centre by 0.1 eV, or by 0.3 for an early metal's d and 0.7 for a metal's p."}, "notes": ["Our DFT code projects the states on free atoms' orbitals, made orthogonal by Löwdin's method, and our own script averages over energy, so counts and shares are approximate.", "A shell's centre is the mean energy of the middle 80% of its filled states, over all its element's atoms, and its marks are the means around their 10% and 90% points. Its count includes its share of the bonds, so a formally empty shell has one too.", "In our tests against measurement (in arXiv:1505.05245 and arXiv:2007.11150), r²SCAN put the d states of Zn and Cd 1.6 to 3.2 eV too high.", "Energies are from the valence-band top, and states are counted down to −17 eV. A shell may have gaps between its marks, so its centre is a mean and needn't be a level. Weight in a distant band can pull a mark far out, and the centre too.", "The shares of the highest filled and the lowest empty state are means over any states that are degenerate with them. Those within 0.3 eV can differ, since a flatter band nearby can outweigh that state.", "The empty d shell of Sr is projected on for the shares, and not for the counts.", "The d shell of Sr is wide enough to take in part of the neighbours' states, so its weight in the filled states can be too high.", "The remaining notes are on the crystal's structure and ground state.", "The gap in r²SCAN is typically 20 to 30% too narrow, by our tests."], "caution": "Some of these results are doubtful; see the notes after them.", "values": {"filled_shells": {"Zn 3d": {"electrons_per_atom": 10.0, "centre_eV": -6.1, "lower_mark_eV": -6.3, "upper_mark_eV": -5.6}, "S 3p": {"electrons_per_atom": 5.3, "centre_eV": -1.71, "lower_mark_eV": -4.2, "upper_mark_eV": -0.5}}, "shares_within_0.3_eV_of_the_valence_band_top_percent": {"S 3p": 95, "Zn 3d": 2, "Sr 4d": 1, "the rest": 2}, "shares_within_0.3_eV_of_the_conduction_band_bottom_percent": {"S 3p": 8, "Sr 4d": 7, "the rest": 85}, "shares_of_the_highest_filled_state_percent": {"S 3p": 97, "Zn 3d": 1, "the rest": 1}, "shares_of_the_lowest_empty_state_percent": {"Sr 4d": 7, "S 3p": 4, "the rest": 90}}, "structure": {"cell": {"a": 13.469, "b": 4.006, "c": 10.335, "beta": 130.65}, "sites": [["Na", "4i", 0.1664, 0, 0.7858], ["Sr", "2a", 0, 0, 0], ["Zn", "4i", 0.3507, 0, 0.6431], ["S", "4i", 0.2573, 0, 0.356], ["S", "4i", 0.4296, 0, 0.1345]], "relaxed_in": "r²SCAN", "starting_structure": "a calculated one from the Alexandria database"}, "ground_state": {"method": "r²SCAN", "program": "our DFT code", "energy_above_hull_meV_per_atom": 45, "magnetic_order": "none"}, "notes_on_the_results": {"notes": ["The rest of the states lies in shells that aren't named, such as most elements' outer s, or in no orbital, as between the atoms. At the conduction-band bottom it is so large that the named shells are a poor description. Most metals' empty p shells aren't projected on, so their neighbours' counts and shares take in part of that weight."]}, "run_times": {"this_property": ["Our DFT code, r²SCAN single point with density of states, 2 runs (9 atoms, 7×7×7 k-mesh, 15×15×15 k-mesh for the density of states): 27 to 73 s each on 16 vCPUs.", "Of these, the runs added for the analysis of the shells (methods run: r²SCAN) used 19 vCPU-minutes.", "Of these, the runs added for the analysis of the band edges (methods run: r²SCAN) used 7.2 vCPU-minutes.", "A calculation may also rest on runs that weren't added for it."]}}